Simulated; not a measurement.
{"formula": "TaVSe3", "space_group": "C2/m", "property": "altermagnetism and spin splitting", "method": {"name": "r²SCAN+rVV10", "program": "dft", "known_error": "Its classing of a given order agreed with a second analysis for all 137 antiferromagnets in our tests, so it is as sure as the calculated order and structure."}, "notes": ["In the calculated order, spins are opposed in all of the V–V pairs at 2.95 Å and in none at 3.26 Å. The real crystal's pattern can be another.", "The values leave out spin–orbit coupling."], "caution": "The crystal's structure or ground state is in some doubt; see the notes after the results.", "values": {"is_altermagnet": false, "largest_spin_moment_within_a_sphere_μB": 0.68}, "structure": {"cell": {"a": 13.273, "b": 3.259, "c": 11.716, "beta": 123.93}, "sites": [["Ta", "4i", 0.089, 0, 0.1452], ["V", "4i", 0.255, 0, 0.608], ["Se", "4i", 0.0898, 0, 0.3628], ["Se", "4i", 0.3211, 0, 0.3004], ["Se", "4i", 0.3942, 0, 0.0264]], "relaxed_in": "r²SCAN+rVV10", "starting_structure": "a calculated one from the Open Quantum Materials Database"}, "ground_state": {"method": "r²SCAN+rVV10", "program": "dft", "energy_above_hull_meV_per_atom": 150, "magnetic_order": "antiferromagnetic"}, "notes_on_the_results": {"notes": ["It isn't an altermagnet, since a translation takes one spin's atoms to the other's, which makes the two spins' bands the same at every k-point. None of the orders that were searched is one.", "The remaining notes are on the crystal's structure and ground state.", "DFT often gives a metal weak moments that the real one lacks, so this one's may not be real.", "The ground state's bands, in r²SCAN+rVV10, touch or overlap only slightly, and that functional can close a real gap."]}}